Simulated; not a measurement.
{"pair": "S–Hf", "atomic_numbers": [16, 72], "series": ["Short-range repulsion between S and another atom", "Short-range repulsion between Hf and another atom"], "about": "The energy of two neutral atoms as they're pushed together, over that of the separate atoms in the same method. It sets how an ion scatters and slows in plasma etching, sputtering and implantation. Each value is that of the lowest electronic state found with the nuclei at rest. A real collision can be too fast to stay in that state, and can eject electrons, and in a solid the neighbours change the last few eV.", "method": "All-electron calculations in PySCF, spin-unrestricted, with scalar relativity (spin-free X2C), Gaussian nuclei, density fitting and no spin–orbit coupling. The basis is Dyall's uncontracted all-electron triple-zeta one, to which we added even-tempered diffuse functions, and d and f functions in its gaps. It has no counterpoise correction. Of the functionals, r²SCAN is the main one, and only ωB97M-V has a term for dispersion.", "search": "At each distance r²SCAN searched the spins and the numbers of filled σ, π, δ and φ orbitals, in the like double-zeta basis, with real orbitals and the symmetry C2v. It moved one electron at a time, tried the neighbouring distances' configurations and orbitals, and tried opposite spins on the two atoms. The other methods ranked up to twelve of its configurations within 2 eV of its lowest, in that basis. Its own lowest few and each of theirs were then run in the triple-zeta basis, where each method gives its lowest. They all start from r²SCAN's orbitals, so they can miss a state that it puts higher or lacks, as where Hartree–Fock would part the two spins further, or slide into another of the same symmetry. No solution's stability was tested, so one may be a saddle point, and too high. For each free atom, up to eight within 2 eV were run in every method. A d-block atom was also run from every high-spin filling of its s and d orbitals, and of their hybrids. Under about 100 eV, Hartree–Fock then made a like search of its own for the pair, and gives the lower of its two results. MP2 and CCSD(T) weren't run on that search's states.", "correlated_methods": "CCSD(T) is unrestricted MP2 in the triple-zeta basis, plus the difference between CCSD(T) and MP2 in the double-zeta one, without its highest empty orbitals. For the pair it's the lowest over the configurations that are lowest in r²SCAN, ωB97M-V or MP2. A run with an amplitude over 0.6 has broken down, and isn't counted, for the pair or for an atom. CCSD(T) also needs the same Hartree–Fock determinant in both bases. So under 100 eV it isn't given where a jump in the difference between their MP2 correlation energies suggests otherwise, as at about 0.2% of points. MP2 and CCSD(T) correlate the outer 32 of the 88 electrons, and are given only at distances where a gap still lies between those and the rest. In MP2 tests of four heavy pairs that freeze shallow shells, that raised the repulsion by up to 4% at 20 to 110 eV, and by up to 16% at a few eV.", "formulas": "ZBL, Kr–C and Molière aren't calculations of this pair. They're the general screened Coulomb formulas that simulators of sputtering and implantation use, with the last two on Firsov's screening length, as in SDTrimSP's manual (Mutzke et al., report IPP 2019-02).", "numerical_checks": "A sample of 89 pairs was searched again, about twice as widely. Atoms with open d shells are the hardest to search, and there is one such atom in 39 of those pairs, and two in 14. Of the sample's 1845 distances, the second search was over 0.05 eV lower at 5 (at worst by 0.08 eV, for Mg–La at 2.2 Å, or 4% of its energy of 2.11 eV), and the first at 4 (at worst by 0.12 eV, for Br–Zr at 2 Å, or 7.1% of its energy of -1.67 eV). At 24 test geometries of 12 pairs, a much finer grid, exact integrals on the same density, and dropping fewer nearly dependent functions each moved r²SCAN's repulsion by at most 0.004 eV, and at most 0.7%.", "lab_check": "This sort of pair hasn't been checked against measurements, which we have only for pairs of noble gases. Pairs of noble gases missed our check against 26 curves of 14 pairs, which were fitted to the scattering of fast beams between 1954 and 1974, and mostly come from one review (Leonas, Sov. Phys. Usp. 15, 266 (1973)). At the middles of those curves, from 0.4 to 78 eV, r²SCAN's closest approach is off by a mean 5.4% (the mark was 5%, the signed mean is +3.7% and the worst 13%), CCSD(T)'s by 5.4% and the ZBL formula's by 9.7%. In its changes between pairs, of a mean 0.61 Å, r²SCAN is off by 21% (the mark was a third), with the right sign in 219 of the 222 over 0.1 Å.", "doubts": ["All the methods lack spin–orbit coupling, which is strong in Hf. In rough tests of six pairs with W, Pt, Pb or Bi (smeared r²SCAN without spin, in the double-zeta basis), it raised the repulsion by 8 to 48% at 2 to 5 eV, and moved it by up to 5% near 35 eV, and by at most 0.6% over 200 eV. So the last few eV are probably too low, and the free atom's spin needn't be the real one's.", "Some of these results are doubtful; see the notes after them."], "free_atoms_in_r²SCAN": {"S": {"spin": 2, "highest_filled_level_eV": -6.39}, "Hf": {"spin": 2, "highest_filled_level_eV": -3.78}}, "energies_eV": [{"distance_Å": 0.25, "r²SCAN": 10672.0, "LDA": 10656.1, "PBE0": 10667.9, "ωB97M-V": 10672.0, "Hartree–Fock": 10670.2, "ZBL": 11520.4, "Kr–C": 10842.2, "Molière": 10975.1}, {"distance_Å": 0.3, "r²SCAN": 6778.1, "LDA": 6764.9, "PBE0": 6775.7, "ωB97M-V": 6779.1, "Hartree–Fock": 6780.3, "ZBL": 7428.1, "Kr–C": 6994.6, "Molière": 7369.0}, {"distance_Å": 0.35, "r²SCAN": 4526.2, "LDA": 4514.5, "PBE0": 4524.6, "ωB97M-V": 4527.7, "Hartree–Fock": 4530.7, "ZBL": 5002.2, "Kr–C": 4702.2, "Molière": 5174.9}, {"distance_Å": 0.4, "r²SCAN": 3138.8, "LDA": 3128.4, "PBE0": 3137.4, "ωB97M-V": 3140.2, "Hartree–Fock": 3143.1, "ZBL": 3485.0, "Kr–C": 3262.9, "Molière": 3749.1}, {"distance_Å": 0.45, "r²SCAN": 2223.4, "LDA": 2214.6, "PBE0": 2222.4, "ωB97M-V": 2225.1, "Hartree–Fock": 2227.3, "MP2": 2225.8, "CCSD(T)": 2227.0, "ZBL": 2494.9, "Kr–C": 2322.8, "Molière": 2777.3}, {"distance_Å": 0.5, "r²SCAN": 1594.0, "LDA": 1586.3, "PBE0": 1593.1, "ωB97M-V": 1595.3, "Hartree–Fock": 1597.7, "MP2": 1594.2, "CCSD(T)": 1595.9, "ZBL": 1826.3, "Kr–C": 1688.9, "Molière": 2091.4}, {"distance_Å": 0.6, "r²SCAN": 864.6, "LDA": 858.8, "PBE0": 864.4, "ωB97M-V": 865.8, "Hartree–Fock": 868.4, "MP2": 863.4, "CCSD(T)": 865.6, "ZBL": 1030.9, "Kr–C": 939.7, "Molière": 1227.7}, {"distance_Å": 0.7, "r²SCAN": 507.4, "LDA": 502.5, "PBE0": 507.5, "ωB97M-V": 508.6, "Hartree–Fock": 512.4, "MP2": 506.1, "CCSD(T)": 508.4, "ZBL": 613.2, "Kr–C": 551.0, "Molière": 744.0}, {"distance_Å": 0.8, "r²SCAN": 313.1, "LDA": 308.7, "PBE0": 313.4, "ωB97M-V": 314.3, "Hartree–Fock": 319.2, "MP2": 311.9, "CCSD(T)": 314.4, "ZBL": 379.2, "Kr–C": 336.0, "Molière": 460.9}, {"distance_Å": 0.9, "r²SCAN": 195.7, "LDA": 192.2, "PBE0": 196.4, "ωB97M-V": 197.1, "Hartree–Fock": 202.1, "MP2": 194.8, "CCSD(T)": 197.3, "ZBL": 241.7, "Kr–C": 210.8, "Molière": 290.2}, {"distance_Å": 1.0, "r²SCAN": 122.7, "LDA": 119.6, "PBE0": 123.3, "ωB97M-V": 123.9, "Hartree–Fock": 128.2, "MP2": 121.8, "CCSD(T)": 123.9, "ZBL": 158.0, "Kr–C": 135.2, "Molière": 185.0}, {"distance_Å": 1.1, "r²SCAN": 77.36, "LDA": 74.65, "PBE0": 77.92, "ωB97M-V": 78.41, "Hartree–Fock": 82.57, "MP2": 76.74, "CCSD(T)": 78.41, "ZBL": 105.5, "Kr–C": 88.15, "Molière": 119.2}, {"distance_Å": 1.2, "r²SCAN": 49.53, "LDA": 47.42, "PBE0": 50.16, "ωB97M-V": 50.72, "Hartree–Fock": 54.07, "MP2": 49.17, "CCSD(T)": 50.76, "ZBL": 71.76, "Kr–C": 58.2, "Molière": 77.39}, {"distance_Å": 1.3, "r²SCAN": 31.45, "LDA": 29.4, "PBE0": 31.92, "ωB97M-V": 32.29, "Hartree–Fock": 35.86, "MP2": 30.96, "CCSD(T)": 32.31, "ZBL": 49.67, "Kr–C": 38.81, "Molière": 50.61}, {"distance_Å": 1.4, "r²SCAN": 18.51, "LDA": 16.37, "PBE0": 18.75, "ωB97M-V": 18.94, "Hartree–Fock": 22.88, "MP2": 17.84, "CCSD(T)": 19.02, "ZBL": 34.93, "Kr–C": 26.08, "Molière": 33.3}, {"distance_Å": 1.5, "r²SCAN": 9.565, "LDA": 7.567, "PBE0": 9.702, "ωB97M-V": 9.866, "Hartree–Fock": 13.52, "MP2": 8.899, "CCSD(T)": 9.965, "ZBL": 24.92, "Kr–C": 17.64, "Molière": 22.02}, {"distance_Å": 1.6, "r²SCAN": 3.485, "LDA": 1.632, "PBE0": 3.567, "ωB97M-V": 3.703, "Hartree–Fock": 7.089, "MP2": 2.874, "CCSD(T)": 3.809, "ZBL": 18.02, "Kr–C": 12.0, "Molière": 14.62}, {"distance_Å": 1.8, "r²SCAN": -3.247, "LDA": -4.841, "PBE0": -3.198, "ωB97M-V": -3.125, "Hartree–Fock": -0.173, "MP2": -3.686, "CCSD(T)": -3.058, "ZBL": 9.753, "Kr–C": 5.62, "Molière": 6.525}, {"distance_Å": 2.0, "r²SCAN": -5.781, "LDA": -7.171, "PBE0": -5.704, "ωB97M-V": -5.67, "Hartree–Fock": -3.021, "MP2": -6.042, "CCSD(T)": -5.697, "ZBL": 5.491, "Kr–C": 2.668, "Molière": 2.948}], "closest_approach": {"about": "The turning point of a head-on collision with that energy in the centre-of-mass frame, by interpolating each method's energies.", "values": [{"energy_eV": 1, "distance_Å": {"r²SCAN": 1.656, "LDA": 1.614, "PBE0": 1.657, "ωB97M-V": 1.66, "Hartree–Fock": 1.752, "MP2": 1.642, "CCSD(T)": 1.662, "ZBL": 2.658, "Kr–C": 2.268, "Molière": 2.276}, "formulas'_errors_in_%_of_r²SCAN's_distance": {"ZBL": 60.5, "Kr–C": 37.0, "Molière": 37.5}, "of_the_methods_but_Hartree–Fock": {"spread_in_%_of_r²SCAN's_distance": 2.9, "against_ZBL": "all stop the atoms closer together"}}, {"energy_eV": 3, "distance_Å": {"r²SCAN": 1.61, "LDA": 1.573, "PBE0": 1.612, "ωB97M-V": 1.615, "Hartree–Fock": 1.69, "MP2": 1.597, "CCSD(T)": 1.617, "ZBL": 2.223, "Kr–C": 1.968, "Molière": 1.996}, "formulas'_errors_in_%_of_r²SCAN's_distance": {"ZBL": 38.1, "Kr–C": 22.2, "Molière": 23.9}, "of_the_methods_but_Hartree–Fock": {"spread_in_%_of_r²SCAN's_distance": 2.7, "against_ZBL": "all stop the atoms closer together"}}, {"energy_eV": 10, "distance_Å": {"r²SCAN": 1.494, "LDA": 1.468, "PBE0": 1.496, "ωB97M-V": 1.498, "Hartree–Fock": 1.55, "MP2": 1.485, "CCSD(T)": 1.5, "ZBL": 1.792, "Kr–C": 1.648, "Molière": 1.694}, "formulas'_errors_in_%_of_r²SCAN's_distance": {"ZBL": 19.9, "Kr–C": 10.3, "Molière": 13.4}, "of_the_methods_but_Hartree–Fock": {"spread_in_%_of_r²SCAN's_distance": 2.1, "against_ZBL": "all stop the atoms closer together"}}, {"energy_eV": 30, "distance_Å": {"r²SCAN": 1.31, "LDA": 1.296, "PBE0": 1.313, "ωB97M-V": 1.315, "Hartree–Fock": 1.341, "MP2": 1.306, "CCSD(T)": 1.315, "ZBL": 1.445, "Kr–C": 1.365, "Molière": 1.425}, "formulas'_errors_in_%_of_r²SCAN's_distance": {"ZBL": 10.3, "Kr–C": 4.2, "Molière": 8.8}, "of_the_methods_but_Hartree–Fock": {"spread_in_%_of_r²SCAN's_distance": 1.5, "against_ZBL": "all stop the atoms closer together"}}, {"energy_eV": 100, "distance_Å": {"r²SCAN": 1.044, "LDA": 1.038, "PBE0": 1.045, "ωB97M-V": 1.046, "Hartree–Fock": 1.056, "MP2": 1.042, "CCSD(T)": 1.046, "ZBL": 1.114, "Kr–C": 1.07, "Molière": 1.14}, "formulas'_errors_in_%_of_r²SCAN's_distance": {"ZBL": 6.7, "Kr–C": 2.5, "Molière": 9.2}, "of_the_methods_but_Hartree–Fock": {"spread_in_%_of_r²SCAN's_distance": 0.8, "against_ZBL": "all stop the atoms closer together"}}, {"energy_eV": 300, "distance_Å": {"r²SCAN": 0.809, "LDA": 0.806, "PBE0": 0.809, "ωB97M-V": 0.81, "Hartree–Fock": 0.813, "MP2": 0.808, "CCSD(T)": 0.81, "ZBL": 0.851, "Kr–C": 0.824, "Molière": 0.893}, "formulas'_errors_in_%_of_r²SCAN's_distance": {"ZBL": 5.2, "Kr–C": 1.8, "Molière": 10.3}, "of_the_methods_but_Hartree–Fock": {"spread_in_%_of_r²SCAN's_distance": 0.5, "against_ZBL": "all stop the atoms closer together"}}, {"energy_eV": 1000, "distance_Å": {"r²SCAN": 0.575, "LDA": 0.574, "PBE0": 0.575, "ωB97M-V": 0.575, "Hartree–Fock": 0.576, "MP2": 0.575, "CCSD(T)": 0.575, "ZBL": 0.606, "Kr–C": 0.589, "Molière": 0.64}, "formulas'_errors_in_%_of_r²SCAN's_distance": {"ZBL": 5.3, "Kr–C": 2.4, "Molière": 11.4}, "of_the_methods_but_Hartree–Fock": {"spread_in_%_of_r²SCAN's_distance": 0.2, "against_ZBL": "all stop the atoms closer together"}}, {"energy_eV": 3000, "distance_Å": {"r²SCAN": 0.4064, "LDA": 0.4059, "PBE0": 0.4063, "ωB97M-V": 0.4065, "Hartree–Fock": 0.4066, "ZBL": 0.422, "Kr–C": 0.412, "Molière": 0.4368}, "formulas'_errors_in_%_of_r²SCAN's_distance": {"ZBL": 3.8, "Kr–C": 1.4, "Molière": 7.5}, "of_the_methods_but_Hartree–Fock": {"spread_in_%_of_r²SCAN's_distance": 0.1, "against_ZBL": "all stop the atoms closer together"}}]}, "momentum_transfer_cross_section": {"about": "The classical scattering integral of 1 − cos θ over the impact area, at that energy in the centre-of-mass frame, by our own quadrature. A calculated curve counts only where it's positive, so the pair's attraction is left out. The nuclear stopping is the energy that the moving atom loses to one at rest, integrated over the impact area, and so is that area times half its loss in a head-on collision. It's for the elements' mean masses, and leaves out electronic stopping.", "values": [{"energy_eV": 100, "area_Å²": {"r²SCAN": 4.02, "LDA": 3.97, "PBE0": 4.04, "ωB97M-V": 4.05, "Hartree–Fock": 4.14, "MP2": 4.01, "CCSD(T)": 4.05, "ZBL": 4.56, "Kr–C": 4.18, "Molière": 4.68}, "formulas'_errors_in_%_of_r²SCAN's_area": {"ZBL": 13.4, "Kr–C": 4.1, "Molière": 16.5}, "nuclear_stopping": {"S on Hf": {"energy_in_the_laboratory_eV": 118, "eV_Å²": {"r²SCAN": 122.0, "ZBL": 139.0}}, "Hf on S": {"energy_in_the_laboratory_eV": 657, "eV_Å²": {"r²SCAN": 682.0, "ZBL": 773.0}}}}, {"energy_eV": 300, "area_Å²": {"r²SCAN": 2.49, "LDA": 2.47, "PBE0": 2.49, "ωB97M-V": 2.49, "Hartree–Fock": 2.52, "MP2": 2.48, "CCSD(T)": 2.49, "ZBL": 2.74, "Kr–C": 2.56, "Molière": 2.97}, "formulas'_errors_in_%_of_r²SCAN's_area": {"ZBL": 10.1, "Kr–C": 2.9, "Molière": 19.5}, "nuclear_stopping": {"S on Hf": {"energy_in_the_laboratory_eV": 354, "eV_Å²": {"r²SCAN": 227.0, "ZBL": 250.0}}, "Hf on S": {"energy_in_the_laboratory_eV": 1970, "eV_Å²": {"r²SCAN": 1260.0, "ZBL": 1390.0}}}}, {"energy_eV": 1000, "area_Å²": {"r²SCAN": 1.3, "LDA": 1.3, "PBE0": 1.3, "ωB97M-V": 1.3, "Hartree–Fock": 1.31, "MP2": 1.3, "CCSD(T)": 1.3, "ZBL": 1.44, "Kr–C": 1.36, "Molière": 1.61}, "formulas'_errors_in_%_of_r²SCAN's_area": {"ZBL": 10.6, "Kr–C": 4.3, "Molière": 23.8}, "nuclear_stopping": {"S on Hf": {"energy_in_the_laboratory_eV": 1180, "eV_Å²": {"r²SCAN": 397.0, "ZBL": 439.0}}, "Hf on S": {"energy_in_the_laboratory_eV": 6567, "eV_Å²": {"r²SCAN": 2210.0, "ZBL": 2440.0}}}}, {"energy_eV": 3000, "area_Å²": {"r²SCAN": 0.672, "LDA": 0.671, "PBE0": 0.672, "ωB97M-V": 0.673, "Hartree–Fock": 0.673, "ZBL": 0.732, "Kr–C": 0.696, "Molière": 0.807}, "formulas'_errors_in_%_of_r²SCAN's_area": {"ZBL": 8.8, "Kr–C": 3.5, "Molière": 20.0}, "nuclear_stopping": {"S on Hf": {"energy_in_the_laboratory_eV": 3539, "eV_Å²": {"r²SCAN": 614.0, "ZBL": 668.0}}, "Hf on S": {"energy_in_the_laboratory_eV": 19702, "eV_Å²": {"r²SCAN": 3420.0, "ZBL": 3720.0}}}}]}, "electronic_states": {"about": "In r²SCAN. The screening is the energy as a share of the bare nuclei's repulsion. The spin is the excess of electrons with one spin over those with the other, or 2S. Where S² is well over S(S + 1), the determinant mixes several spin states, and its spin needn't be the true ground state's. Other methods' spins are given where their lowest configuration's differs. A dipole is positive if the second atom's end is. The next configuration's energy is over the lowest's, and is given only where one that was run lies within 1 eV. It has to differ in its numbers of σ, π, δ or φ electrons, or of doubly filled orbitals.", "values": [{"distance_Å": 0.25, "screening": 0.161, "electrons": "32 σ, 36 π, 16 δ, 4 φ", "spin": 0, "S²": 0.0, "highest_filled_level_eV": -4.83, "dipole_D": 4.89, "spin_in_other_methods": {"Hartree–Fock": 2}, "next_configuration_eV": 0.05, "starts_tried": 12}, {"distance_Å": 0.3, "screening": 0.123, "electrons": "32 σ, 36 π, 16 δ, 4 φ", "spin": 0, "S²": 0.0, "highest_filled_level_eV": -5.28, "dipole_D": 3.44, "starts_tried": 7}, {"distance_Å": 0.35, "screening": 0.0955, "electrons": "32 σ, 36 π, 16 δ, 4 φ", "spin": 0, "S²": 0.0, "highest_filled_level_eV": -5.4, "dipole_D": 0.78, "starts_tried": 8}, {"distance_Å": 0.4, "screening": 0.0757, "electrons": "32 σ, 36 π, 16 δ, 4 φ", "spin": 0, "S²": 0.0, "highest_filled_level_eV": -4.43, "dipole_D": -1.43, "starts_tried": 8}, {"distance_Å": 0.45, "screening": 0.0603, "electrons": "32 σ, 36 π, 16 δ, 4 φ", "spin": 2, "S²": 2.0, "highest_filled_level_eV": -3.96, "dipole_D": -1.02, "starts_tried": 9}, {"distance_Å": 0.5, "screening": 0.048, "electrons": "32 σ, 36 π, 16 δ, 4 φ", "spin": 0, "S²": 0.0, "highest_filled_level_eV": -4.15, "dipole_D": 2.17, "starts_tried": 6}, {"distance_Å": 0.6, "screening": 0.0313, "electrons": "32 σ, 36 π, 16 δ, 4 φ", "spin": 0, "S²": 0.0, "highest_filled_level_eV": -6.07, "dipole_D": 2.94, "starts_tried": 6}, {"distance_Å": 0.7, "screening": 0.0214, "electrons": "32 σ, 36 π, 16 δ, 4 φ", "spin": 0, "S²": 0.0, "highest_filled_level_eV": -4.86, "dipole_D": 2.8, "starts_tried": 9}, {"distance_Å": 0.8, "screening": 0.0151, "electrons": "32 σ, 36 π, 16 δ, 4 φ", "spin": 0, "S²": 0.0, "highest_filled_level_eV": -3.68, "dipole_D": 2.49, "starts_tried": 14}, {"distance_Å": 0.9, "screening": 0.0106, "electrons": "33 σ, 36 π, 15 δ, 4 φ", "spin": 2, "S²": 2.01, "highest_filled_level_eV": -4.09, "dipole_D": 0.74, "spin_in_other_methods": {"LDA": 0, "ωB97M-V": 0, "MP2": 0, "CCSD(T)": 0}, "next_configuration_eV": 0.4, "starts_tried": 17}, {"distance_Å": 1.0, "screening": 0.00739, "electrons": "33 σ, 36 π, 15 δ, 4 φ", "spin": 2, "S²": 2.0, "highest_filled_level_eV": -3.06, "dipole_D": 1.19, "spin_in_other_methods": {"Hartree–Fock": 4}, "next_configuration_eV": 0.05, "starts_tried": 22}, {"distance_Å": 1.1, "screening": 0.00513, "electrons": "34 σ, 36 π, 14 δ, 4 φ", "spin": 0, "S²": 1.01, "highest_filled_level_eV": -4.16, "dipole_D": 0.74, "spin_in_other_methods": {"LDA": 2, "PBE0": 2, "ωB97M-V": 2, "Hartree–Fock": 4, "CCSD(T)": 2}, "next_configuration_eV": 0.65, "starts_tried": 23}, {"distance_Å": 1.2, "screening": 0.00358, "electrons": "34 σ, 36 π, 14 δ, 4 φ", "spin": 4, "S²": 6.01, "highest_filled_level_eV": -3.61, "dipole_D": -1.33, "spin_in_other_methods": {"LDA": 2, "ωB97M-V": 2, "CCSD(T)": 2}, "next_configuration_eV": 0.12, "starts_tried": 62}, {"distance_Å": 1.3, "screening": 0.00246, "electrons": "35 σ, 36 π, 13 δ, 4 φ", "spin": 2, "S²": 2.34, "highest_filled_level_eV": -3.87, "dipole_D": -0.48, "spin_in_other_methods": {"LDA": 0, "ωB97M-V": 0, "Hartree–Fock": 4}, "next_configuration_eV": 0.19, "starts_tried": 52}, {"distance_Å": 1.4, "screening": 0.00156, "electrons": "36 σ, 36 π, 12 δ, 4 φ", "spin": 0, "S²": 0.58, "highest_filled_level_eV": -4.51, "dipole_D": 0.39, "next_configuration_eV": 0.39, "starts_tried": 40}, {"distance_Å": 1.5, "screening": 0.000865, "electrons": "36 σ, 36 π, 12 δ, 4 φ", "spin": 0, "S²": 0.49, "highest_filled_level_eV": -4.53, "dipole_D": 1.22, "next_configuration_eV": 0.52, "starts_tried": 37}, {"distance_Å": 1.6, "screening": 0.000336, "electrons": "36 σ, 36 π, 12 δ, 4 φ", "spin": 0, "S²": 0.46, "highest_filled_level_eV": -4.53, "dipole_D": 1.8, "next_configuration_eV": 0.57, "starts_tried": 37}, {"distance_Å": 1.8, "screening": -0.000352, "electrons": "36 σ, 36 π, 12 δ, 4 φ", "spin": 0, "S²": 0.48, "highest_filled_level_eV": -4.7, "dipole_D": 2.75, "next_configuration_eV": 0.56, "starts_tried": 37}, {"distance_Å": 2.0, "screening": -0.000697, "electrons": "36 σ, 36 π, 12 δ, 4 φ", "spin": 0, "S²": 0.55, "highest_filled_level_eV": -4.96, "dipole_D": 3.72, "next_configuration_eV": 0.47, "starts_tried": 39}]}, "convergence_with_the_basis": [{"distance_Å": 0.4, "r²SCAN_eV": {"double_zeta": 3172.5, "triple_zeta": 3138.8, "quadruple_zeta": 3134.4}, "triple_over_quadruple_in_%": 0.1}, {"distance_Å": 0.8, "r²SCAN_eV": {"double_zeta": 319.0, "triple_zeta": 313.1, "quadruple_zeta": 312.2}, "triple_over_quadruple_in_%": 0.3}, {"distance_Å": 1.3, "r²SCAN_eV": {"double_zeta": 32.17, "triple_zeta": 31.45, "quadruple_zeta": 31.23}, "triple_over_quadruple_in_%": 0.7}, {"distance_Å": 1.6, "r²SCAN_eV": {"double_zeta": 3.62, "triple_zeta": 3.485, "quadruple_zeta": 3.431}, "triple_over_quadruple_in_%": 1.6}], "against_VASP": {"about": "How close VASP's PAW files can come. These are other runs than those above: r²SCAN without spin and with Fermi smearing of 0.3 eV, for the pair and its atoms, so that both codes treat spin and occupations alike. The values are free energies. VASP had its PBE-made files, a cubic box of 11 Å and the stated cutoff. Its error is against PySCF with all electrons, and includes those of its frozen cores, its overlapping spheres, its cutoff and its box, and that of PySCF's basis. The box's reached 3.5% in tests with Cs, at 3 eV. VASP's error is given as a percentage only where the all-electron repulsion is over 3 eV. A null is a run that didn't converge or finish, as VASP's may not where its spheres overlap far.", "values": [{"distance_Å": 0.9, "all_electrons_eV": 195.0, "VASP_eV": {"S and Hf at 400 eV": 80.17, "S and Hf_pv at 400 eV": 122.4, "S_h and Hf_sv_GW at 900 eV": 180.6}, "error_in_%": {"S and Hf at 400 eV": -58.9, "S and Hf_pv at 400 eV": -37.2, "S_h and Hf_sv_GW at 900 eV": -7.4}}, {"distance_Å": 1.0, "all_electrons_eV": 122.0, "VASP_eV": {"S and Hf at 400 eV": 59.27, "S and Hf_pv at 400 eV": 83.77, "S_h and Hf_sv_GW at 900 eV": 117.1}, "error_in_%": {"S and Hf at 400 eV": -51.4, "S and Hf_pv at 400 eV": -31.3, "S_h and Hf_sv_GW at 900 eV": -4.0}}, {"distance_Å": 1.1, "all_electrons_eV": 76.91, "VASP_eV": {"S and Hf at 400 eV": 44.05, "S and Hf_pv at 400 eV": 57.97, "S_h and Hf_sv_GW at 900 eV": 75.84}, "error_in_%": {"S and Hf at 400 eV": -42.7, "S and Hf_pv at 400 eV": -24.6, "S_h and Hf_sv_GW at 900 eV": -1.4}}, {"distance_Å": 1.2, "all_electrons_eV": 49.16, "VASP_eV": {"S and Hf at 400 eV": 32.9, "S and Hf_pv at 400 eV": 40.31, "S_h and Hf_sv_GW at 900 eV": 49.46}, "error_in_%": {"S and Hf at 400 eV": -33.1, "S and Hf_pv at 400 eV": -18.0, "S_h and Hf_sv_GW at 900 eV": 0.6}}, {"distance_Å": 1.3, "all_electrons_eV": 30.81, "VASP_eV": {"S and Hf at 400 eV": 23.88, "S and Hf_pv at 400 eV": 27.13, "S_h and Hf_sv_GW at 900 eV": 31.61}, "error_in_%": {"S and Hf at 400 eV": -22.5, "S and Hf_pv at 400 eV": -12.0, "S_h and Hf_sv_GW at 900 eV": 2.6}}, {"distance_Å": 1.4, "all_electrons_eV": 17.91, "VASP_eV": {"S and Hf at 400 eV": 15.6, "S and Hf_pv at 400 eV": 16.56, "S_h and Hf_sv_GW at 900 eV": 18.62}, "error_in_%": {"S and Hf at 400 eV": -12.9, "S and Hf_pv at 400 eV": -7.5, "S_h and Hf_sv_GW at 900 eV": 3.9}}, {"distance_Å": 1.5, "all_electrons_eV": 8.961, "VASP_eV": {"S and Hf at 400 eV": 8.382, "S and Hf_pv at 400 eV": 8.5, "S_h and Hf_sv_GW at 900 eV": 9.388}, "error_in_%": {"S and Hf at 400 eV": -6.5, "S and Hf_pv at 400 eV": -5.1, "S_h and Hf_sv_GW at 900 eV": 4.8}}, {"distance_Å": 1.6, "all_electrons_eV": 2.875, "VASP_eV": {"S and Hf at 400 eV": 2.739, "S and Hf_pv at 400 eV": 2.702, "S_h and Hf_sv_GW at 900 eV": 3.085}}, {"distance_Å": 1.8, "all_electrons_eV": -3.845, "VASP_eV": {"S and Hf at 400 eV": -3.912, "S and Hf_pv at 400 eV": -3.924, "S_h and Hf_sv_GW at 900 eV": -3.83}}, {"distance_Å": 2.0, "all_electrons_eV": -6.351, "VASP_eV": {"S and Hf at 400 eV": -6.393, "S and Hf_pv at 400 eV": -6.399, "S_h and Hf_sv_GW at 900 eV": -6.361}}, {"distance_Å": 2.2, "all_electrons_eV": -6.749, "VASP_eV": {"S and Hf at 400 eV": -6.73, "S and Hf_pv at 400 eV": -6.764, "S_h and Hf_sv_GW at 900 eV": -6.742}}]}, "notes_on_the_results": {"doubts": ["At 1, 1.1 Å a coupled-cluster amplitude is over 0.25, so one determinant describes the pair poorly, and MP2 and CCSD(T) are less sure there."]}, "run_times": ["a free atom's levels in PySCF, in r²SCAN and then Hartree–Fock, to choose its frozen core, 2 runs (1 atoms): 3 to 20 s each on 16 vCPUs (AMD EPYC).", "all-electron runs of a free atom in PySCF: a search of its configurations in r²SCAN, and then LDA, PBE0, ωB97M-V, Hartree–Fock, MP2 and CCSD(T), 2 runs (1 atoms): 8 to 361 s each on 16 vCPUs (AMD EPYC, Intel Xeon).", "all-electron runs of the pair at each distance in PySCF: a search of its configurations in r²SCAN, and then LDA, PBE0, ωB97M-V, Hartree–Fock, MP2 and CCSD(T) (2 atoms): 6,475 s on 32 vCPUs (Intel Xeon).", "a search of the pair's configurations, in all-electron Hartree–Fock in PySCF (2 atoms): 1,970 s on 16 vCPUs (AMD EPYC).", "all-electron runs of a free atom in PySCF, from each high-spin filling of its s and d orbitals: r²SCAN, LDA, PBE0, ωB97M-V, Hartree–Fock, MP2 and CCSD(T) (1 atoms): 365 s on 16 vCPUs (Intel Xeon).", "all-electron r²SCAN single points without spin in PySCF, of the pair and its atoms (2 atoms): 112 s on 16 vCPUs (AMD EPYC)."]}